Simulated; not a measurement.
{"formula": "C21H14F2OS", "space_group": "P2_1", "property": "effective masses", "method": {"name": "r²SCAN+rVV10 without spin–orbit coupling or phonons, as the bare bands' conductivity masses, averaged over each edge's carriers at 300 K", "program": "The DFT code and BoltzTraP2 26.3.1"}, "notes": ["A carrier's mass is the harmonic mean over directions.", "The distance to the next band is the least at one k-point, among the states within 0.1 eV of the edge.", "Coordinates of k are in the reciprocal axes of the conventional cell.", "The remaining notes are on the crystal's structure and ground state.", "In a crystal of molecules, the gap in r²SCAN+rVV10 was typically 35 to 45% narrower than by G₀W₀ in our tests."], "structure": {"cell": {"a": 10.772, "b": 7.043, "c": 11.402, "beta": 117.02}, "sites": [["C", "2a", 0.0032, 0, 0.0416], ["C", "2a", 0.0314, 0.1801, 0.2308], ["C", "2a", 0.0332, 0.4904, 0.4841], ["C", "2a", 0.059, 0.6635, 0.3123], ["C", "2a", 0.0572, 0.5869, 0.8861], ["C", "2a", 0.0844, 0.1581, 0.7645], ["C", "2a", 0.1147, 0.5791, 0.4353], ["C", "2a", 0.1101, 0.9892, 0.5926], ["C", "2a", 0.146, 0.0076, 0.083], ["C", "2a", 0.1743, 0.1892, 0.274], ["C", "2a", 0.1712, 0.0734, 0.7177], ["C", "2a", 0.2095, 0.5835, 0.9316], ["C", "2a", 0.2287, 0.1032, 0.1984], ["C", "2a", 0.2632, 0.6025, 0.84], ["C", "2a", 0.302, 0.5644, 0.0652], ["C", "2a", 0.3206, 0.0737, 0.7983], ["C", "2a", 0.4049, 0.6054, 0.8768], ["C", "2a", 0.4322, 0.0597, 0.7709], ["C", "2a", 0.4448, 0.57, 0.1045], ["C", "2a", 0.4821, 0.7333, 0.3969], ["C", "2a", 0.4928, 0.5912, 0.01], ["H", "2a", 0.0116, 0.7509, 0.7117], ["H", "2a", 0.0611, 0.4229, 0.048], ["H", "2a", 0.081, 0.4202, 0.5789], ["H", "2a", 0.1261, 0.7322, 0.2774], ["H", "2a", 0.1301, 0.2222, 0.8612], ["H", "2a", 0.175, 0.9204, 0.5557], ["H", "2a", 0.1931, 0.9411, 0.0273], ["H", "2a", 0.1916, 0.6149, 0.7365], ["H", "2a", 0.2426, 0.2623, 0.3641], ["H", "2a", 0.264, 0.5488, 0.1379], ["H", "2a", 0.3772, 0.7439, 0.3161], ["H", "2a", 0.4442, 0.6193, 0.8052], ["H", "2a", 0.459, 0.3609, 0.599], ["H", "2a", 0.476, 0.7166, 0.4891], ["O", "2a", 0.3653, 0.0924, 0.9317], ["S", "2a", 0.4285, 0.0244, 0.6182], ["F", "2a", 0.2545, 0.5821, 0.511], ["F", "2a", 0.3673, 0.1128, 0.2389]], "relaxed_in": "r²SCAN+rVV10", "starting_structure": "a measured one from the Crystallography Open Database"}, "values": {"electron_mass_mₑ": 3.0, "electron_masses_by_direction_mₑ": {"at 3° from [101]": 1.6, "along [10−1]": 4.8, "along b": 6.6}, "electron_density_of_states_mass_mₑ": 3.0, "effective_density_of_conduction_states_at_300_K_per_cm3": 1.3e+20, "conduction_bottom_at": "Γ", "distance_to_the_next_conduction_band_eV": 0.06, "hole_mass_mₑ": 5.0, "hole_masses_by_direction_mₑ": {"at 2° from c": 2.8, "along b": 4.6, "at 2° from the normal to the bc plane": 38}, "hole_density_of_states_mass_mₑ": 5.2, "effective_density_of_valence_states_at_300_K_per_cm3": 2.9e+20, "valence_top_at": "zone-boundary point k = (0, 0, 0.5)", "distance_to_the_next_valence_band_eV": 0.07}, "ground_state": {"method": "r²SCAN+rVV10", "program": "dft", "energy_above_hull_meV_per_atom": 215, "magnetic_order": "none"}, "notes_on_the_results": {"notes": ["The remaining notes are on the crystal's structure and ground state.", "Its volume ends 5% smaller than in the measured structure from which it began. The calculation leaves out thermal and zero-point expansion."], "on_the_method": {"known_error": "We have no test on crystals of molecules or on bands as narrow as its electrons' and holes', whose masses depend strongly on the functional, and whose real carriers often hop as small polarons."}}, "run_times": {"this_property": ["r²SCAN+rVV10 single point with band energies, 6 runs (78 atoms, 18 k-points): from 30 s (bands at 1 k-point) to 4.7 min (bands at 320 k-points) on 16 vCPUs (Intel Xeon), summing to 14 min.", "BoltzTraP2, band interpolation and Boltzmann transport (78 atoms, 7 bands, 247 irreducible k-points): 3 s on 4 vCPUs (Intel Xeon).", "Together these used 3.8 vCPU-hours."]}}